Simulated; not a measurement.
{"formula": "Y4RuIr", "space_group": "C2/c", "property": "optical response and colour of a metal", "method": {"name": "r²SCAN", "program": "dft", "known_error": "In our tests on 21 metals, its reflectance near 633 nm missed the measured one by 4 percentage points in the median, but by 19 to 28 in copper, TiN and AuAl₂, and in an earlier test by 38 in VN."}, "notes": ["The spectrum is that of independent particles, without local fields or spin–orbit coupling. The free electrons' damping isn't calculated, but taken as 0.1 eV. The transitions between bands are smeared by 0.1 eV, and their lifetimes, which would smooth peaks and dips, are left out.", "A reflectance is a flat surface's at normal incidence, and the colour is that of its mirror reflection in daylight. They and ε are means over polarisations. The film is free-standing and has that mean ε, and the sunlight is AM1.5G. The sphere is far smaller than the wavelength, and a value for a range is a mean over photon energy.", "The lowest plasmon is taken as the first energy at which ε₁ rises through zero with an ε₂ under 2, or under 5 if that zero is sharp. The strongest peak of energy loss can lie far higher. Over 8 eV ε₁ often grazes zero, so the plasmon can be many eV wide, and another zero could have counted. Its energy hasn't been tested against measurement."], "values": {"unscreened_plasma_energy_of_free_electrons_eV": 2.12, "least_unscreened_plasma_energy_over_polarisations_eV": 1.67, "polarisation_of_plasmon_and_onset": "in the direction in which the crystal conducts best", "lowest_plasmon_eV": 11.99, "interband_onset_eV": null, "reflectance_percent": {"450 nm": 50, "550 nm": 48, "633 nm": 49, "650 nm": 50}, "permittivity_at_633_nm": {"ε1": 2.4, "ε2": 17}, "interband_ε2": {"0.5 eV": 73, "0.75 eV": 39, "1 eV": 28, "1.25 eV": 27, "1.5 eV": 22, "2 eV": 17, "3 eV": 16, "5 eV": 6.7}, "colour_CIELAB": {"L*": 75, "a*": 1, "b*": -2, "C*": 2}, "sunlight_absorbed_by_an_opaque_piece_percent": 46, "daylight_through_a_10_nm_film_percent": 26, "width_of_hyperbolic_range_eV": 0.0, "absorption_of_a_small_sphere_in_water_um2_per_um3": {"400 to 700 nm": 14, "700 to 1350 nm": 5.8}, "mean_interband_ε2_from_800_to_2500_nm": 34}, "structure": {"cell": {"a": 8.97, "b": 12.962, "c": 6.344, "beta": 125.11}, "sites": [["Y", "8f", 0.1323, 0.1765, 0.0998], ["Y", "8f", 0.196, 0.4374, 0.2641], ["Ru", "4e", 0, 0.0008, 0.25], ["Ir", "4e", 0, 0.6351, 0.25]], "relaxed_in": "r²SCAN", "starting_structure": "a calculated one from the Alexandria database"}, "ground_state": {"method": "r²SCAN", "program": "dft", "energy_above_hull_meV_per_atom": 10, "magnetic_order": "none"}, "notes_on_the_results": {"notes": ["The free electrons' plasma energy is 2.12 eV (2.4 nearly perpendicular to the bc plane, 2.2 at 5° from c and 1.7 along b). The plasmon is given for light polarised in the direction in which the crystal conducts best. That polarisation's ε₁ first rises through zero at 1.14 eV, but with an ε₂ of 23 that is too damped to count as a plasmon. The lowest zero that is sharp, or has little loss, is the plasmon at 11.99 eV.", "For light polarised in the direction in which the crystal conducts best, the ε₂ of the transitions between bands is already over 1 at 0.3 eV, the lowest energy that is looked at, so no onset is given. A clear window, in which it stays under 1 just above the plasmon, is looked for only where the plasmon lies under 5 eV.", "At 633 nm, depending on the polarisation, the reflectance runs from 47 to 50%, a contrast of 3 points.", "The absorption of a small sphere of it in water has no strong, clear peak between 0.5 and 5 eV, but rises to 81 μm² per μm³ by 5 eV. The sphere's plasmon needs ε₁ near −3.5 and a small ε₂.", "From 0.3 eV, the lowest energy that is looked at, to 1.66 eV, ε₁ is negative for one polarisation and positive for another, and that is the widest of several such stretches. But to count as hyperbolic it has to be larger in size than ε₂ in both, and no such range is 0.05 eV wide. Within that stretch it comes nearest at 0.98 eV, where ε is −5.9 + 25i nearly perpendicular to the bc plane and 6.0 + 25i at 4° from c."]}, "run_times": {"this_property": ["r²SCAN single point with independent-particle optics (12 atoms, 224 k-points, 222 bands, k·p interpolation between the k-points): 1.8 min on 16 vCPUs (AMD EPYC)."]}}